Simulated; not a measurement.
{"subject": "A step of wet etching: the Ge–Ge bond of GeHF₂–GeH₃, attacked in water by peracetic acid, as an oxidant, with 3 further water molecules", "context": "The cluster is a free molecule that stands for one site of germanium, with no lattice to hold it. The etchant is met in mixtures of HF, H₂O₂ and acetic acid. Clusters and etchants are crossed systematically, so this needn't be a workable etch, and one step's rate isn't a film's etch rate.", "cluster_smiles": "[F][GeH:1]([F])[GeH3:2]", "etchant_smiles": "[OH:3][O:4]C(C)=O", "numbered_atoms": "1 is the centre, 2 leaves it, and 3 or an atom like it attacks, and parts from 4. Protons on N, O, S and halogens are free to move, so the names are of the starting forms.", "total_charge": 0, "method": {"search": "A learned potential (OrbMol-v2), with a correction for the solvent that we fitted to DFT, searched at random for the complexes, intermediates and saddles, with protons passing directly or by way of the other molecules. It kept only paths on which the named etchant breaks the named bond, though a water may bind the centre too, and which leave the cluster's other bonds whole. So an attack by another of the molecules, on another bond or on a capping group may be faster. Most of that search ran on a quicker network that we taught to copy the potential, which then refined the lowest. All structures are closed shells, so no path by way of radicals, or of the solid's own electrons and holes, was searched.", "structures_and_vibrations": "B3LYP-D4 in PySCF, in a C-PCM continuum of water with SMD's radii (but at least 2 Å for metals), then converged the lowest candidates, followed each saddle downhill to both its ends by relaxations in short steps, and gave the vibrations, by differences of its forces. Its basis is def2-SVP on H to F, and def2-TZVP on heavier atoms without the main groups' f functions, with diffuse functions on N, chalcogens and halogens. Every structure, vibration and energy here is from DFT or beyond. ", "energies": "Final energies are single points by PySCF, in the def2-TZVPD basis with density fitting, in SMD's continuum of water at 25 °C, with SMD18's radii for Br and I and at least 2 Å for each metal. Elements past Kr have def2's scalar-relativistic core potentials, and there is no other relativity, no spin–orbit coupling and no counterpoise correction. The second continuum is C-PCM, with 1.2 times the van der Waals radii (1.32 Å for H, and at least 2.4 Å for metals) and no surface tensions. The values in a vacuum are on the same structures. There most ions with two or more negative charges don't bind their last electrons, which only the basis holds in. CCSD(T) is a composite estimate of its basis limit in a vacuum, with ωB97M-V's solvation energy added: Hartree–Fock in quadruple zeta, MP2's correlation extrapolated from triple and quadruple zeta (both by PySCF), and Psi4's DLPNO-CCSD(T) less its local MP2 in triple zeta, with its normal cut-offs, but for a tight one on pairs and looser ones on triples. The bases are jun-cc-pV(n+d)Z for H, B to F and Al to Cl, cc-pwCVnZ for the d block, and aug-cc-pwCVnZ less its highest diffuse shell for the heavier p block, with core potentials from Cu on. The d block's outer cores and the heavier p block's d shells are correlated, and other cores are frozen. On 14 small reactions of ours, the local approximation was 0.014 eV (0.6% of their mean size) from canonical CCSD(T) on average, and at most 0.04 eV (3%), and bound every complex a little too weakly.", "charges_and_bond_orders": "Charges, Wiberg's bond orders (both in intrinsic atomic orbitals) and frontier levels are ωB97M-V's in SMD. Atoms are numbered by their lines in that point's own structure, and angles are in degrees.", "free_energies": "A free energy adds to each method's energy the zero-point and thermal terms of a rigid rotor and harmonic oscillator, with Grimme's free-rotor entropy for soft modes, at 1 mol/L. Each state is the lowest arrangement that was found for it, with no symmetry number or entropy of conformers, so values are for one bond. Changes of conformer and of hydrogen bonds, the moves of protons away from an intermediate's centre or within the reactants' and products' complexes, and a metal's uptake of water are all taken to be fast.", "barriers_and_rates": "The barrier is the largest rise in free energy along the path, from the separate reactants, their complex, or any intermediate that is reached before that rise's top. B3LYP-D4, with estimated thermal terms, judges which minima off the path are so reached. But where such a minimum seemed deep enough to raise the barrier, and its way in lay within about 30 kJ/mol of that top, ωB97M-V at 25 °C settles it for all methods. Every method's barrier is along the path that is lowest by ωB97M-V, which needn't be its own lowest. Rates are Eyring's, with no tunnelling or recrossing. The continuum is that of pure water at 25 °C at every temperature, which is a rough stand-in for a hot or concentrated bath, and its own entropy is counted in the energy. Bringing molecules together costs a gas's entropy here, so a barrier from the separate reactants probably grows too fast with temperature, by roughly 15 kJ/mol in 100 K, and these rates give no reliable activation energy."}, "known_errors": "These calculations missed their check against measurements, in every method. On 31 measured rates of molecules in water, ωB97M-V's barriers are 13 kJ/mol (17%) off on average, which is over a hundredfold in rate. It orders 49 of 53 clearly different pairs of molecules' rates rightly, but its differences are about as far off as the measured ones are large. Against 19 etch rates of Si, Ge and their compounds, each taken as one site's barrier, it's 27 kJ/mol (30%) off, and orders only 16 of 21 clear pairs rightly, so it doesn't predict selectivities. Its 22 activation energies are 30 kJ/mol (51%) too low on average. No molecule tested an oxidation, fluoride's attack on Si, or any bond of Si or Ge but Si–O, and nothing tested HfO₂, ZrO₂, a low-k film or any III–V compound but AlN. For bonds of Ge, ωB97M-V rightly makes SiGe slower than Si in TMAH, but with a barrier 40 kJ/mol (46%) too high. That of Ge in H₂O₂ is 57 (83%) too high, which wrongly makes it slower than Si there, though it really etches far faster. In our oxidations by peroxides, ωB97M-V is on average 14 kJ/mol (about 12% of the barrier) above CCSD(T) at 100 highest saddles whose O–O is over 1.7 Å, by up to 49, but on average level with it at 292 shorter ones. So a barrier with a long O–O is probably too high, and its choice between two mechanisms with unlike O–O lengths is unreliable. The products' complex is the lowest oxidised form that was found, which may lie further steps beyond the last saddle. In our own tests, three new searches in place of the one, with an earlier and less thorough way of following them up, moved 102 barriers by 4 kJ/mol (6%) on average, 13 of them by over 10, and by at most 26. Converging and vibrating the structures again in a triple-zeta basis on every atom moved 21 smaller cases' barriers by 1.2 kJ/mol (1.4%) on average, and by at most 4. The forces leave out the grid's response. Adding it, on a finer grid, moved 34 structures' free energies by 0.3 kJ/mol on average (0.4% of a typical barrier), and by at most 3.", "separate_reactants": {"about": "The zero of every level is the cluster alone at 1 mol/L, and the etchant together with its waters at 1 mol/L, each in the continuum.", "cluster": {"centre": "Ge2", "centre's_charge": 1.17, "centre's_neighbours": [{"atoms": "Ge2–Ge4", "group": "GeH₃, which leaves", "length_ang": 2.443, "bond_order": 0.94, "charge": 0.31}, {"atoms": "Ge2–F1", "group": "F", "length_ang": 1.795, "bond_order": 0.61, "charge": -0.6, "hydrogen_bonds_accepted": 0, "angle_from_the_leaving_atom": 109}, {"atoms": "Ge2–F3", "group": "F", "length_ang": 1.794, "bond_order": 0.61, "charge": -0.6, "hydrogen_bonds_accepted": 0, "angle_from_the_leaving_atom": 109}, {"atoms": "Ge2–H5", "group": "H", "length_ang": 1.536, "bond_order": 0.91, "charge": -0.09, "angle_from_the_leaving_atom": 128}], "highest_filled_eV": -10.334, "lowest_empty_eV": 1.119}, "etchant_with_its_waters": {"molecules": "C₂H₄O₃ + 3 H₂O", "highest_filled_eV": -11.032}}, "mechanism": "oxidation in several steps", "lowest_path_found": [{"point": "the reactants' complex", "molecules": "C₂H₄O₃ + Ge₂H₄F₂ + 3 H₂O", "free_energy_at_25_C_kJ_per_mol": {"ωB97M-V": 20.1, "PBE0-D3(BJ)": 23.1, "r²SCAN-D4": 21.4, "LC-ωPBE-D3(BJ)": 20.9, "ωB97M-V in C-PCM": 21.5}, "energy_without_thermal_terms_by_ωB97M-V_kJ_per_mol": -33.4, "centre": "Ge2", "centre's_charge": 1.12, "centre's_neighbours": [{"atoms": "Ge2–Ge4", "group": "GeH₃, which leaves", "length_ang": 2.438, "bond_order": 0.94, "charge": 0.3}, {"atoms": "Ge2–F1", "group": "F", "length_ang": 1.828, "bond_order": 0.55, "charge": -0.62, "hydrogen_bonds_accepted": 0, "angle_from_the_leaving_atom": 102}, {"atoms": "Ge2–F3", "group": "F", "length_ang": 1.797, "bond_order": 0.61, "charge": -0.59, "hydrogen_bonds_accepted": 0, "angle_from_the_leaving_atom": 112}, {"atoms": "Ge2–H13", "group": "H", "length_ang": 1.529, "bond_order": 0.9, "charge": -0.09, "angle_from_the_leaving_atom": 132}]}, {"point": "saddle 1", "what": "Between the two ends of its descents, Ge2–O5 forms and H17 moves from O5 to O10.", "unstable_mode_per_cm": "479i", "that_mode_mostly_changes": ["O5–H17", "O10–H17"], "free_energy_at_25_C_kJ_per_mol": {"ωB97M-V": 31.5, "PBE0-D3(BJ)": 29.2, "r²SCAN-D4": 20.2, "LC-ωPBE-D3(BJ)": 31.1, "ωB97M-V in C-PCM": 39.2}, "energy_without_thermal_terms_by_ωB97M-V_kJ_per_mol": -12.5, "note": "By ωB97M-V, with the thermal terms, it lies under a neighbouring minimum, and so is no barrier from that side.", "centre": "Ge2", "centre's_charge": 1.11, "centre's_neighbours": [{"atoms": "Ge2–Ge4", "group": "GeH₃, which leaves", "length_ang": 2.441, "bond_order": 0.93, "charge": 0.28}, {"atoms": "Ge2–F1", "group": "F", "length_ang": 1.82, "bond_order": 0.56, "charge": -0.58, "hydrogen_bonds_accepted": 1, "angle_from_the_leaving_atom": 113}, {"atoms": "Ge2–F3", "group": "F", "length_ang": 1.86, "bond_order": 0.5, "charge": -0.65, "hydrogen_bonds_accepted": 0, "angle_from_the_leaving_atom": 98}, {"atoms": "Ge2–O5", "group": "O(O)", "length_ang": 2.232, "bond_order": 0.28, "charge": -0.43, "hydrogen_bonds_accepted": 1, "angle_from_the_leaving_atom": 85}, {"atoms": "Ge2–H13", "group": "H", "length_ang": 1.53, "bond_order": 0.91, "charge": -0.09, "angle_from_the_leaving_atom": 136}], "other_changing_bonds": [{"atoms": "O5–H17", "length_ang": 1.227, "bond_order": 0.41}, {"atoms": "O10–H17", "length_ang": 1.19, "bond_order": 0.44}], "other_imaginary_modes_counted_as_real_per_cm": ["84i", "5i"]}, {"point": "intermediate 1", "what": "an adduct", "molecules": "Ge₂C₂H₇O₃F₂⁻ + H₃O⁺ + 2 H₂O", "free_energy_at_25_C_kJ_per_mol": {"ωB97M-V": 46.9, "PBE0-D3(BJ)": 44.1, "r²SCAN-D4": 34.7, "LC-ωPBE-D3(BJ)": 48.2, "ωB97M-V in C-PCM": 45.8}, "energy_without_thermal_terms_by_ωB97M-V_kJ_per_mol": -13.4, "centre": "Ge2", "centre's_charge": 1.08, "centre's_neighbours": [{"atoms": "Ge2–Ge4", "group": "GeH₃, which leaves", "length_ang": 2.431, "bond_order": 0.94, "charge": 0.29}, {"atoms": "Ge2–F1", "group": "F", "length_ang": 2.088, "bond_order": 0.3, "charge": -0.64, "hydrogen_bonds_accepted": 1, "angle_from_the_leaving_atom": 85}, {"atoms": "Ge2–F3", "group": "F", "length_ang": 1.876, "bond_order": 0.49, "charge": -0.66, "hydrogen_bonds_accepted": 0, "angle_from_the_leaving_atom": 98}, {"atoms": "Ge2–O5", "group": "O(O)", "length_ang": 1.899, "bond_order": 0.59, "charge": -0.46, "hydrogen_bonds_accepted": 1, "angle_from_the_leaving_atom": 111}, {"atoms": "Ge2–H13", "group": "H", "length_ang": 1.531, "bond_order": 0.91, "charge": -0.1, "angle_from_the_leaving_atom": 135}]}, {"point": "saddle 2", "what": "Between the two ends of its descents, Ge2–O9 forms, Ge4–O5 forms, Ge2–Ge4 breaks and O5–O6 breaks.", "unstable_mode_per_cm": "474i", "that_mode_mostly_changes": ["O5–O6", "Ge4–O5"], "free_energy_at_25_C_kJ_per_mol": {"ωB97M-V": 115.6, "PBE0-D3(BJ)": 96.9, "r²SCAN-D4": 54.1, "LC-ωPBE-D3(BJ)": 137.4, "ωB97M-V in C-PCM": 126.8}, "energy_without_thermal_terms_by_ωB97M-V_kJ_per_mol": 56.0, "centre": "Ge2", "centre's_charge": 1.22, "centre's_neighbours": [{"atoms": "Ge2–Ge4", "group": "GeH₃, which leaves", "length_ang": 2.576, "bond_order": 0.67, "charge": 0.27}, {"atoms": "Ge2–F1", "group": "F", "length_ang": 1.847, "bond_order": 0.52, "charge": -0.59, "hydrogen_bonds_accepted": 1, "angle_from_the_leaving_atom": 150}, {"atoms": "Ge2–F3", "group": "F", "length_ang": 1.855, "bond_order": 0.5, "charge": -0.59, "hydrogen_bonds_accepted": 1, "angle_from_the_leaving_atom": 91}, {"atoms": "Ge2–O5", "group": "O(O)", "length_ang": 1.878, "bond_order": 0.62, "charge": -0.51, "hydrogen_bonds_accepted": 1, "angle_from_the_leaving_atom": 68}, {"atoms": "Ge2–O9", "group": "O(C)", "length_ang": 3.226, "bond_order": 0, "charge": -0.62, "hydrogen_bonds_accepted": 0, "angle_from_the_leaving_atom": 107}, {"atoms": "Ge2–H13", "group": "H", "length_ang": 1.533, "bond_order": 0.89, "charge": -0.09, "angle_from_the_leaving_atom": 111}], "other_changing_bonds": [{"atoms": "Ge4–O5", "length_ang": 2.558, "bond_order": 0.2}, {"atoms": "O5–O6", "length_ang": 1.685, "bond_order": 0.68}]}, {"point": "the products' complex", "molecules": "Ge₂H₆O₂F₂ + C₂H₄O₂ + 2 H₂O", "free_energy_at_25_C_kJ_per_mol": {"ωB97M-V": -360.8, "PBE0-D3(BJ)": -344.6, "r²SCAN-D4": -356.7, "LC-ωPBE-D3(BJ)": -360.3, "ωB97M-V in C-PCM": -364.9}, "energy_without_thermal_terms_by_ωB97M-V_kJ_per_mol": -425.3, "centre": "Ge2", "centre's_charge": 1.56, "centre's_neighbours": [{"atoms": "Ge2–Ge4", "group": "GeH₃(O), which leaves", "length_ang": 3.222, "bond_order": 0, "charge": 0.82}, {"atoms": "Ge2–F1", "group": "F", "length_ang": 1.783, "bond_order": 0.6, "charge": -0.59, "hydrogen_bonds_accepted": 0}, {"atoms": "Ge2–F3", "group": "F", "length_ang": 1.849, "bond_order": 0.51, "charge": -0.63, "hydrogen_bonds_accepted": 0}, {"atoms": "Ge2–O5", "group": "O(Ge)", "length_ang": 1.778, "bond_order": 0.76, "charge": -0.91, "hydrogen_bonds_accepted": 1}, {"atoms": "Ge2–O11", "group": "OH₂", "length_ang": 2.073, "bond_order": 0.37, "charge": -0.71, "hydrogen_bonds_accepted": 0}, {"atoms": "Ge2–H13", "group": "H", "length_ang": 1.519, "bond_order": 0.87, "charge": -0.1}]}], "barrier": {"at_25_C_kJ_per_mol": {"ωB97M-V": 115.6, "PBE0-D3(BJ)": 96.9, "r²SCAN-D4": 54.1, "LC-ωPBE-D3(BJ)": 137.4, "ωB97M-V in C-PCM": 126.8}, "range_over_the_methods_kJ_per_mol": 83.3, "that_range_as_percent_of_ωB97M-V's_barrier": 72, "by_ωB97M-V_it_runs": "from the separate reactants to saddle 2", "its_parts_by_ωB97M-V_kJ_per_mol": {"energy_in_a_vacuum": 56.1, "the_continuum": -0.1, "zero_point_energy": 3.2, "thermal_enthalpy": -0.9, "minus_T_times_entropy": 57.3}, "the_same_rise_by_the_structures'_B3LYP-D4_kJ_per_mol": 89.3}, "rates": [{"celsius": 25, "barrier_by_ωB97M-V_kJ_per_mol": 115.6, "log10_of_the_rate_per_second_with_1_mol_per_L_of_etchant": {"ωB97M-V": -7.5, "PBE0-D3(BJ)": -4.2, "r²SCAN-D4": 3.3, "LC-ωPBE-D3(BJ)": -11.3, "ωB97M-V in C-PCM": -9.4}, "log10_of_the_dilute_rate_constant_from_the_separate_reactants_by_ωB97M-V_L_per_mol_s": -7.5}, {"celsius": 80, "barrier_by_ωB97M-V_kJ_per_mol": 126.5, "log10_of_the_rate_per_second_with_1_mol_per_L_of_etchant": {"ωB97M-V": -5.8, "PBE0-D3(BJ)": -3.1, "r²SCAN-D4": 3.3, "LC-ωPBE-D3(BJ)": -9.1, "ωB97M-V in C-PCM": -7.5}}], "another_path": {"mechanism": "oxidation in one step", "points": ["the reactants' complex", {"point": "saddle 3", "what": "Between the two ends of its descents, Ge2–O5 forms, Ge2–O6 forms, Ge4–O5 forms, Ge2–Ge4 breaks, O5–O6 breaks and H17 moves from O5 to O12.", "unstable_mode_per_cm": "496i", "that_mode_mostly_changes": ["O5–O6", "Ge4–O5"], "free_energy_at_25_C_kJ_per_mol": {"ωB97M-V": 122.3, "PBE0-D3(BJ)": 97.3, "r²SCAN-D4": 56.0, "LC-ωPBE-D3(BJ)": 141.5, "ωB97M-V in C-PCM": 129.7}, "energy_without_thermal_terms_by_ωB97M-V_kJ_per_mol": 70.5, "centre": "Ge2", "centre's_charge": 1.25, "centre's_neighbours": [{"atoms": "Ge2–Ge4", "group": "GeH₃(O), which leaves", "length_ang": 2.59, "bond_order": 0.63, "charge": 0.32}, {"atoms": "Ge2–F1", "group": "F", "length_ang": 1.853, "bond_order": 0.5, "charge": -0.64, "hydrogen_bonds_accepted": 0, "angle_from_the_leaving_atom": 92}, {"atoms": "Ge2–F3", "group": "F", "length_ang": 1.804, "bond_order": 0.58, "charge": -0.6, "hydrogen_bonds_accepted": 0, "angle_from_the_leaving_atom": 127}, {"atoms": "Ge2–O5", "group": "O(Ge)(O)", "length_ang": 1.899, "bond_order": 0.58, "charge": -0.52, "hydrogen_bonds_accepted": 1, "angle_from_the_leaving_atom": 65}, {"atoms": "Ge2–O6", "group": "O(C)(O)", "length_ang": 3.168, "bond_order": 0.07, "charge": -0.39, "hydrogen_bonds_accepted": 0, "angle_from_the_leaving_atom": 93}, {"atoms": "Ge2–H13", "group": "H", "length_ang": 1.531, "bond_order": 0.89, "charge": -0.11, "angle_from_the_leaving_atom": 124}], "other_changing_bonds": [{"atoms": "Ge4–O5", "length_ang": 2.492, "bond_order": 0.24}, {"atoms": "O5–O6", "length_ang": 1.737, "bond_order": 0.61}]}, "the products' complex"], "barrier_at_25_C_kJ_per_mol": {"ωB97M-V": 122.3, "PBE0-D3(BJ)": 97.3, "r²SCAN-D4": 56.0, "LC-ωPBE-D3(BJ)": 141.5, "ωB97M-V in C-PCM": 129.7}}, "net_reaction": {"about": "That bond's reaction with the neutral reagent, between separate molecules in the continuum with no explicit water, each at 1 mol/L but for water, which is pure. The path's own products may differ from these, as by taking up water. Against eight measured equilibria, ωB97M-V's net reactions are 28 kJ/mol (109%) too favourable for the four in which HF replaces a borate's OH, and 6 (47%) off on average for the rest.", "smiles": "CC(=O)OO + [F][GeH]([F])[GeH3] >> CC(=O)O + [F][GeH]([F])[O][GeH3]", "free_energy_at_25_C_kJ_per_mol": {"ωB97M-V": -370.1, "PBE0-D3(BJ)": -352.6, "r²SCAN-D4": -356.4, "LC-ωPBE-D3(BJ)": -371.3, "CCSD(T)": -376.6, "ωB97M-V in C-PCM": -368.7}, "energy_without_thermal_terms_by_ωB97M-V_kJ_per_mol": -376.0}, "other_saddles_or_held_points": {"about": "These are the structures' own B3LYP-D4 energies, with no thermal terms, above the reactants' complex. None is on the paths above.", "list": [{"between": ["intermediate 1", "an adduct"], "is_a_saddle": true, "energy_kJ_per_mol": 51.2, "changing_bonds_ang": ["Ge–O 2.41", "O–H 1.09", "O–H 1.38"]}]}, "starts_in_the_search": 6997, "series": ["Ge–GeH₃, with H or F on the centre, in which what changes is the number of F groups on the centre", "GeHF₂–GeH₃ with each etchant"], "structures_ang": {"the separate cluster": ["F 1.686 1.665 -0.081", "Ge -0.024 1.128 0.013", "F -0.552 1.630 -1.627", "Ge -0.096 -1.309 0.166", "H -0.685 2.150 0.949", "H 0.650 -1.853 -1.060", "H 0.596 -1.698 1.478", "H -1.575 -1.714 0.162"], "the reactants' complex": ["F -3.311 -1.232 0.599", "Ge -1.996 0.037 0.541", "F -3.114 1.401 0.199", "Ge -1.207 0.060 2.847", "O 1.991 0.516 0.342", "O 1.487 -0.712 0.870", "C 1.301 -1.667 -0.069", "C 0.752 -2.910 0.559", "O 1.527 -1.503 -1.251", "O -0.246 1.879 0.160", "O -0.298 2.406 -2.446", "O 1.741 0.675 -3.003", "H -1.322 -0.350 -0.776", "H -0.067 1.070 3.004", "H -0.747 -1.365 3.186", "H -2.417 0.453 3.711", "H 2.587 1.135 -2.892", "H 1.134 -3.786 0.018", "H -0.345 -2.881 0.448", "H 0.995 -2.970 1.627", "H -0.322 2.163 -0.796", "H -0.332 2.679 0.701", "H 1.154 1.080 0.300", "H -1.101 2.062 -2.866", "H 1.734 -0.013 -2.303", "H 0.422 1.775 -2.708"], "saddle 1": ["F 1.910 1.127 -1.071", "Ge 1.710 1.854 0.585", "F 3.248 2.873 0.350", "Ge 2.545 0.420 2.375", "O -0.136 0.602 0.685", "O -1.027 0.949 -0.382", "C -2.330 0.916 -0.016", "C -3.204 1.241 -1.191", "O -2.706 0.630 1.100", "O 0.145 -1.777 0.360", "O -2.099 -2.514 -0.874", "O 2.225 -1.604 -1.270", "H 0.720 3.016 0.488", "H 3.481 -0.607 1.719", "H 3.327 1.310 3.355", "H 1.380 -0.282 3.084", "H 0.007 -0.609 0.542", "H -4.035 1.875 -0.852", "H -2.646 1.732 -1.998", "H -3.624 0.295 -1.569", "H -0.666 -2.093 -0.135", "H 0.925 -1.840 -0.266", "H -2.450 -1.775 -1.397", "H -2.000 -3.241 -1.511", "H 3.058 -1.875 -0.855", "H 2.241 -0.624 -1.256"], "intermediate 1": ["F 2.117 -0.987 0.114", "Ge 1.786 0.887 -0.745", "F 1.300 2.527 -1.515", "Ge 2.891 1.758 1.237", "O -0.022 0.439 -0.373", "O -0.890 0.780 -1.459", "C -1.617 -0.266 -1.881", "C -2.541 0.136 -2.987", "O -1.529 -1.390 -1.415", "O 0.139 -2.408 0.364", "O -0.754 -1.849 2.685", "O -0.960 0.803 2.201", "H 2.247 0.272 -2.069", "H 2.069 1.313 2.459", "H 2.956 3.293 1.171", "H 4.307 1.165 1.316", "H -0.673 0.766 1.260", "H -2.282 -0.455 -3.879", "H -2.473 1.206 -3.213", "H -3.568 -0.125 -2.691", "H -0.502 -1.990 -0.289", "H 1.004 -1.836 0.278", "H -1.632 -2.218 2.864", "H -0.245 -2.231 1.308", "H -0.884 -0.865 2.604", "H -0.242 1.274 2.653"], "saddle 2": ["F 0.338 0.844 -1.705", "Ge 1.187 1.286 -0.125", "F 2.724 0.562 -0.869", "Ge 1.966 0.664 2.250", "O -0.171 0.445 0.862", "O -1.766 0.238 0.358", "C -2.332 1.385 0.054", "C -3.728 1.196 -0.496", "O -1.795 2.481 0.166", "O 0.229 -2.131 0.227", "O -0.558 -1.669 -2.147", "O 2.749 -2.110 -0.185", "H 1.248 2.802 -0.338", "H 1.839 -0.814 2.644", "H 3.469 1.030 2.160", "H 1.291 1.568 3.297", "H 1.258 -2.173 0.115", "H -4.367 2.018 -0.145", "H -3.663 1.250 -1.596", "H -4.158 0.226 -0.215", "H 0.046 -1.227 0.625", "H -0.146 -2.052 -0.735", "H -0.316 -0.716 -2.116", "H -1.522 -1.689 -2.259", "H 3.278 -2.238 0.618", "H 2.900 -1.176 -0.448"], "the products' complex": ["F 2.881 -1.089 -0.797", "Ge 1.399 -1.259 -1.773", "F 1.839 -3.016 -2.144", "Ge -0.467 -3.366 -0.206", "O -0.002 -1.683 -0.765", "O -1.136 1.206 2.002", "C 0.143 1.427 2.205", "C 0.463 1.939 3.580", "O 1.009 1.233 1.348", "O -1.083 1.861 -2.368", "O 1.117 0.729 -1.256", "O -1.868 0.199 -0.236", "H 1.359 -0.806 -3.223", "H -0.870 -4.188 -1.437", "H 0.730 -3.964 0.546", "H -1.657 -3.078 0.720", "H -1.205 -0.507 -0.449", "H -0.085 2.878 3.756", "H 0.116 1.212 4.330", "H 1.541 2.108 3.689", "H -1.322 1.607 -3.274", "H -1.120 2.831 -2.354", "H 0.986 0.900 -0.280", "H 0.350 1.154 -1.722", "H -1.356 0.825 1.069", "H -1.763 0.846 -0.964"], "saddle 3": ["F -3.893 2.196 -0.821", "Ge -2.089 1.878 -0.539", "F -1.803 1.884 -2.320", "Ge -2.577 -0.192 0.939", "O -0.584 0.770 -0.206", "O 1.007 1.238 -0.724", "C 1.883 1.159 0.237", "C 3.242 1.692 -0.163", "O 1.668 0.711 1.366", "O 0.713 -1.785 1.968", "O 0.569 -2.990 -0.372", "O -0.301 -1.241 -1.833", "H -1.670 3.244 0.012", "H -4.099 -0.001 1.128", "H -1.876 -0.087 2.301", "H -2.314 -1.545 0.268", "H -0.455 -0.437 -1.225", "H 3.277 2.010 -1.212", "H 3.991 0.907 0.020", "H 3.476 2.548 0.490", "H 0.963 -0.854 1.761", "H -0.168 -1.725 2.369", "H 1.473 -3.242 -0.625", "H 0.638 -2.566 0.540", "H 0.101 -2.059 -1.192", "H -1.174 -1.513 -2.166"]}, "run_times": ["search by a learned potential (OrbMol-v2) plus a model of solvation (26 atoms): 725 s on 32 vCPUs (Intel Xeon).", "convergence of saddles, with the descents to their ends, by B3LYP-D4 in C-PCM water, in PySCF, 6 runs (26 atoms): 333 to 1,888 s each on 8 vCPUs (AMD EPYC, Intel Xeon).", "relaxation of the lowest candidates by B3LYP-D4 in C-PCM water, in PySCF, 3 runs (26 atoms): 473 to 589 s each on 8 vCPUs (AMD EPYC).", "vibrations by B3LYP-D4 in C-PCM water, in PySCF, 7 runs (18 to 26 atoms): 214 to 1,121 s each on 16 vCPUs (AMD EPYC, Intel Xeon).", "def2-TZVPD single points in PySCF, in four functionals in SMD water, and in ωB97M-V also in C-PCM and a vacuum, 8 runs (26 atoms): 553 to 938 s each on 8 vCPUs (AMD EPYC, Intel Xeon).", "search by a learned potential (OrbMol-v2) plus a model of solvation, 4 runs (8 to 9 atoms): 19 to 279 s each on 4 vCPUs (AMD EPYC).", "relaxation of the lowest candidates by B3LYP-D4 in C-PCM water, in PySCF, 6 runs (8 to 18 atoms): 30 to 263 s each on 4 vCPUs (AMD EPYC, Intel Xeon).", "vibrations by B3LYP-D4 in C-PCM water, in PySCF, 4 runs (8 to 9 atoms): 50 to 140 s each on 4 vCPUs (AMD EPYC).", "search by a learned potential (OrbMol-v2) plus a model of solvation (18 atoms): 634 s on 16 vCPUs (AMD EPYC).", "def2-TZVPD single points in PySCF, in four functionals in SMD water, and in ωB97M-V also in C-PCM and a vacuum, 5 runs (8 to 18 atoms): 44 to 325 s each on 4 vCPUs (AMD EPYC, Intel Xeon)."]}